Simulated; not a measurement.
{"material": "amorphous Al₀.₈Er₀.₂O₁.₅ on SiGe₃", "family": "amorphous insulators on silicon, germanium and other cubic channels", "design": {"channel": "SiGe3", "host": "Al", "guest": "Er", "share": 0.2, "nitrogen": 0}, "what": "one periodic stack of amorphous Al₀.₈Er₀.₂O₁.₅ and SiGe₃(001), with two interfaces", "formula": "Al45Er11Ge64O100Si24", "method": "A stack is periodic, with two abrupt interfaces on SiGe₃(001), and has no native oxide, interlayer, hydrogen or fixed charge. The insulator has just enough extra anions to take the electrons of the faces' cut bonds. The channel is an unstrained, ordered cell of eight atoms, and not a random alloy. The insulator was melted and quenched between the faces by the learned potential PET-MAD, with every mass set to 25 u, under restraints that keep the channel whole, its back bonds free of anions, the anions apart and the film unpolarised. Then r²SCAN relaxed it for up to about eight steps at one k-point, with the channel's inner planes held, and lined up the two sides by the potentials at their atoms. The insulator's edges are medians over 6 cells of the glass alone, which PET-MAD quenched and r²SCAN relaxed. They are from PBE0 with 1/ε∞ of exact exchange, in one snapshot of PET-MAD's zero-point and 300 K vibrations. The channel's edges are HSE06's at r²SCAN's lattice, with the valence edge raised as spin–orbit coupling raises r²SCAN's. The code is our DFT code, but for the channel's lattice and spin–orbit shift and the glass's ε∞, which are VASP's.", "check_against_measurements": {"summary": "This method failed its check, against internal photoemission from one group on 12 channels and photoemission from seven groups on silicon. Between channels, a change in the insulator's conduction edge over the channel's valence edge was 0.68 eV off (root mean square), where 0.5 was allowed and predicting no change gives 0.70. A change of insulator was 0.69 eV off for electrons, against 0.64, and 0.87 for holes, against 0.92. Without silica, both were about twice as far off as predicting no change. Against internal photoemission, the conduction edges of insulators other than silica lay 0.5 eV too low on silicon, on average, and 0.5 eV too high on germanium. Barriers for holes were 0.7 eV too high on average, and Al₂O₃'s and HfO₂'s on silicon 0.9 to 2.3 eV too high. Nine of the alloy channels weren't compared, SiGe among them. The channel's gap, which the barrier for electrons subtracts, is unchecked, as are the density, the permittivity and the bonds.", "properties": {}}, "known_limit": "Where our DFT code holds a lanthanide's 4f shell in the core, it uses pslibrary's PAW files with an added f projector. That projector was set by agreement with VASP, so a repeat in VASP isn't wholly independent.", "caveats": ["The potential feels no long-range field, and it sets where the ions near the interface end up, and so the interface's dipole. Melting eight pairs again in r²SCAN moved their mean barriers by up to 0.7 eV, and the standard errors leave that out.", "A stack has a gap if r²SCAN gives it over 0.3 eV at its one k-point. The others are averaged in, and the mean is unsound if they are the majority.", "The learned potential treated Er as Y. DFT has Er with its 4f shell in the core, so the edges leave out any 4f levels.", "By our own rule, a cell is partly crystallised if its cations' strongest Bragg peak is over half a perfect crystal's. Glassy ones have 0.15 to 0.4 of it, and some lie between.", "The hybrid's gaps of these glasses can miss those of real films by about 2 eV either way. Silica's is 9.9 eV against a measured 8.9 (Afanas'ev and Stesmans, 2000)."], "this_stack": {"electron_barrier_ev": 2.83, "hole_barrier_ev": 3.186, "r2scan_gap_at_one_k_point_ev": 0.82}, "mean_of_all_stacks": {"electron_barrier_ev": 2.297, "hole_barrier_ev": 3.719, "percent_with_a_gap": 90.0}, "partly_crystallised": false, "strongest_bragg_peak_of_the_cations": 0.175, "mean_atom_of_the_channel_faces": {"bonds_to_insulator_anions": 1.938, "bonds_to_insulator_cations": 0.0, "bonds_along_the_face": 0.0, "share_with_under_four_bonds": 0.062}, "largest_force_left_ev_angstrom": 0.043, "quench_ps": 13.8, "structure_from_learned_potential": {"lattice_angstrom": [[11.229, 0.0, 0.0], [0.0, 11.229, 0.0], [0.0, 0.0, 31.535]], "sites_fractional": [["Ge", 0.0243, 0.0125, 0.4371], ["Ge", 0.2523, 0.223, 0.4397], ["Ge", 0.0267, 0.504, 0.4505], ["Ge", 0.236, 0.7183, 0.4455], ["Ge", 0.5253, 0.0124, 0.4411], ["Ge", 0.7244, 0.2329, 0.4451], ["Ge", 0.5284, 0.508, 0.4513], ["Ge", 0.7294, 0.7338, 0.4479], ["Ge", 0.3814, 0.1125, 0.3949], ["Ge", 0.3846, 0.6118, 0.4033], ["Ge", 0.8691, 0.124, 0.4005], ["Ge", 0.8777, 0.6167, 0.4064], ["Si", 0.1373, 0.3766, 0.4019], ["Si", 0.1341, 0.8655, 0.3988], ["Si", 0.6262, 0.3763, 0.4003], ["Si", 0.6326, 0.871, 0.3986], ["Si", 0.2492, 0.9921, 0.3547], ["Si", 0.253, 0.4995, 0.3572], ["Si", 0.7504, 0.9975, 0.356], ["Si", 0.7522, 0.4986, 0.3584], ["Ge", 0.0021, 0.2541, 0.3585], ["Ge", 0.9972, 0.7463, 0.3582], ["Ge", 0.502, 0.2538, 0.3557], ["Ge", 0.4987, 0.7497, 0.3576], ["Ge", 0.1264, 0.1236, 0.3116], ["Ge", 0.3736, 0.3764, 0.3116], ["Ge", 0.1264, 0.6236, 0.3116], ["Ge", 0.3736, 0.8764, 0.3116], ["Ge", 0.6264, 0.1236, 0.3116], ["Ge", 0.8736, 0.3764, 0.3116], ["Ge", 0.6264, 0.6236, 0.3116], ["Ge", 0.8736, 0.8764, 0.3116], ["Ge", 0.0014, 0.9986, 0.2661], ["Ge", 0.2486, 0.2514, 0.2661], ["Ge", 0.0014, 0.4986, 0.2661], ["Ge", 0.2486, 0.7514, 0.2661], ["Ge", 0.5014, 0.9986, 0.2661], ["Ge", 0.7486, 0.2514, 0.2661], ["Ge", 0.5014, 0.4986, 0.2661], ["Ge", 0.7486, 0.7514, 0.2661], ["Ge", 0.3736, 0.1236, 0.2216], ["Ge", 0.3736, 0.6236, 0.2216], ["Ge", 0.8736, 0.1236, 0.2216], ["Ge", 0.8736, 0.6236, 0.2216], ["Si", 0.1264, 0.3764, 0.2216], ["Si", 0.1264, 0.8764, 0.2216], ["Si", 0.6264, 0.3764, 0.2216], ["Si", 0.6264, 0.8764, 0.2216], ["Si", 0.2486, 0.9986, 0.178], ["Si", 0.2486, 0.4986, 0.178], ["Si", 0.7486, 0.9986, 0.178], ["Si", 0.7486, 0.4986, 0.178], ["Ge", 0.0014, 0.2514, 0.178], ["Ge", 0.0014, 0.7514, 0.178], ["Ge", 0.5014, 0.2514, 0.178], ["Ge", 0.5014, 0.7514, 0.178], ["Ge", 0.1264, 0.1236, 0.1335], ["Ge", 0.3736, 0.3764, 0.1335], ["Ge", 0.1264, 0.6236, 0.1335], ["Ge", 0.3736, 0.8764, 0.1335], ["Ge", 0.6264, 0.1236, 0.1335], ["Ge", 0.8736, 0.3764, 0.1335], ["Ge", 0.6264, 0.6236, 0.1335], ["Ge", 0.8736, 0.8764, 0.1335], ["Ge", 0.0031, 0.0021, 0.0857], ["Ge", 0.2419, 0.26, 0.0848], ["Ge", 0.0062, 0.4973, 0.0858], ["Ge", 0.2537, 0.7454, 0.0875], ["Ge", 0.5063, 0.9977, 0.0908], ["Ge", 0.7545, 0.2467, 0.0871], ["Ge", 0.5074, 0.4983, 0.0886], ["Ge", 0.7552, 0.7427, 0.0863], ["Ge", 0.3799, 0.126, 0.0481], ["Ge", 0.3838, 0.6186, 0.0435], ["Ge", 0.8748, 0.1263, 0.0383], ["Ge", 0.8849, 0.615, 0.0379], ["Si", 0.1316, 0.3965, 0.0345], ["Si", 0.1373, 0.8775, 0.0442], ["Si", 0.6472, 0.3913, 0.0455], ["Si", 0.6345, 0.8818, 0.0476], ["Si", 0.2931, 0.9734, 0.0065], ["Si", 0.2568, 0.5419, 0.9896], ["Si", 0.7721, 0.9685, 0.0003], ["Si", 0.781, 0.4734, 0.9918], ["Ge", 0.9877, 0.2696, 0.9924], ["Ge", 0.0005, 0.7689, 0.9977], ["Ge", 0.5233, 0.2519, 0.0129], ["Ge", 0.4996, 0.7693, 0.0052], ["Al", 0.1291, 0.6418, 0.6159], ["O", 0.9792, 0.163, 0.7537], ["O", 0.7197, 0.9767, 0.9535], ["O", 0.4363, 0.8639, 0.887], ["O", 0.4778, 0.7228, 0.8076], ["O", 0.1314, 0.7007, 0.7765], ["Al", 0.4955, 0.002, 0.8712], ["O", 0.9866, 0.3463, 0.6861], ["O", 0.084, 0.4032, 0.6223], ["Al", 0.9445, 0.0491, 0.7172], ["O", 0.4865, 0.9365, 0.4883], ["O", 0.3177, 0.4621, 0.9528], ["O", 0.6049, 0.078, 0.7481], ["O", 0.2584, 0.2134, 0.9004], ["O", 0.4914, 0.1366, 0.9002], ["Er", 0.6559, 0.9307, 0.5408], ["Al", 0.1036, 0.7729, 0.8242], ["Al", 0.8552, 0.5976, 0.6655], ["O", 0.1739, 0.2696, 0.7825], ["O", 0.7008, 0.1228, 0.5634], ["Al", 0.4626, 0.1005, 0.7698], ["Al", 0.5695, 0.6332, 0.684], ["O", 0.2236, 0.8089, 0.6862], ["Er", 0.2509, 0.8199, 0.9197], ["O", 0.8795, 0.874, 0.0016], ["O", 0.6524, 0.9857, 0.869], ["O", 0.0614, 0.4742, 0.808], ["O", 0.4745, 0.6869, 0.6385], ["Er", 0.1404, 0.1175, 0.5277], ["Al", 0.1015, 0.1313, 0.784], ["Al", 0.3056, 0.9428, 0.7981], ["O", 0.7755, 0.8241, 0.4924], ["O", 0.913, 0.1688, 0.6166], ["Al", 0.5584, 0.4493, 0.8698], ["Al", 0.9242, 0.6892, 0.9047], ["O", 0.6228, 0.6296, 0.468], ["Al", 0.2904, 0.512, 0.8997], ["Al", 0.8888, 0.3361, 0.5215], ["O", 0.2359, 0.8503, 0.8354], ["O", 0.8426, 0.3706, 0.5739], ["O", 0.6107, 0.336, 0.6131], ["O", 0.4096, 0.2377, 0.7571], ["O", 0.8089, 0.5074, 0.7919], ["O", 0.4025, 0.9552, 0.75], ["O", 0.0122, 0.7654, 0.9415], ["O", 0.6649, 0.8344, 0.5998], ["Al", 0.713, 0.3799, 0.8093], ["O", 0.255, 0.3563, 0.697], ["O", 0.7646, 0.3163, 0.4886], ["O", 0.1359, 0.6115, 0.4704], ["Er", 0.0514, 0.7373, 0.7116], ["O", 0.5121, 0.4874, 0.6944], ["O", 0.9945, 0.6555, 0.6458], ["O", 0.2731, 0.7578, 0.5001], ["O", 0.642, 0.574, 0.5825], ["Er", 0.9434, 0.3802, 0.7522], ["Er", 0.4779, 0.5473, 0.7656], ["O", 0.7761, 0.7573, 0.9058], ["O", 0.6887, 0.2112, 0.8204], ["Er", 0.5684, 0.8255, 0.7553], ["O", 0.7208, 0.6803, 0.6597], ["Al", 0.3377, 0.7028, 0.6715], ["Er", 0.3986, 0.3052, 0.5395], ["O", 0.8635, 0.3688, 0.9661], ["O", 0.3209, 0.6598, 0.886], ["O", 0.6395, 0.643, 0.7381], ["Al", 0.7169, 0.4482, 0.5991], ["Al", 0.7617, 0.1057, 0.8537], ["O", 0.3678, 0.153, 0.671], ["O", 0.0117, 0.9618, 0.4892], ["Al", 0.127, 0.4321, 0.6785], ["O", 0.0029, 0.7411, 0.5273], ["Al", 0.1664, 0.1115, 0.9284], ["Al", 0.2878, 0.3287, 0.7511], ["O", 0.7075, 0.5388, 0.9556], ["O", 0.9508, 0.192, 0.5291], ["O", 0.5912, 0.0917, 0.647], ["Al", 0.8731, 0.8979, 0.7876], ["Al", 0.5646, 0.7062, 0.5919], ["Al", 0.8355, 0.3724, 0.8988], ["O", 0.2089, 0.6646, 0.9697], ["O", 0.4403, 0.7069, 0.7154], ["O", 0.4645, 0.1559, 0.5838], ["O", 0.5416, 0.3441, 0.9162], ["O", 0.1245, 0.1301, 0.453], ["Al", 0.9328, 0.3386, 0.6308], ["Al", 0.1574, 0.5468, 0.7731], ["Al", 0.742, 0.8378, 0.6485], ["Al", 0.2224, 0.9193, 0.5916], ["O", 0.8551, 0.963, 0.5535], ["O", 0.6272, 0.1163, 0.465], ["Al", 0.4525, 0.7185, 0.8626], ["Er", 0.254, 0.0027, 0.6969], ["O", 0.7666, 0.3091, 0.7589], ["Al", 0.9194, 0.8627, 0.5176], ["Al", 0.8574, 0.1182, 0.5651], ["O", 0.8993, 0.5362, 0.9025], ["Al", 0.4032, 0.2738, 0.9], ["O", 0.8742, 0.9216, 0.6465], ["O", 0.6536, 0.8906, 0.6923], ["O", 0.5594, 0.6092, 0.8836], ["O", 0.9951, 0.8866, 0.8236], ["O", 0.7691, 0.783, 0.7846], ["Al", 0.622, 0.2087, 0.9241], ["Er", 0.1431, 0.3071, 0.8515], ["Al", 0.6134, 0.1867, 0.6016], ["O", 0.8205, 0.4588, 0.6435], ["Al", 0.66, 0.0451, 0.6951], ["O", 0.9512, 0.9022, 0.7388], ["Al", 0.3816, 0.862, 0.5213], ["O", 0.4651, 0.4344, 0.4934], ["Er", 0.422, 0.3524, 0.6577], ["O", 0.0249, 0.679, 0.8601], ["O", 0.9844, 0.4355, 0.4966], ["O", 0.87, 0.0044, 0.8822], ["Al", 0.1904, 0.4135, 0.582], ["O", 0.0681, 0.1251, 0.8381], ["O", 0.1234, 0.9773, 0.9022], ["O", 0.3809, 0.4092, 0.8699], ["O", 0.2811, 0.966, 0.5423], ["O", 0.4907, 0.7929, 0.5518], ["O", 0.1941, 0.0168, 0.7677], ["O", 0.2311, 0.5886, 0.6548], ["O", 0.563, 0.4379, 0.812], ["O", 0.3412, 0.401, 0.5981], ["Al", 0.4309, 0.0739, 0.6302], ["Al", 0.7558, 0.9168, 0.9049], ["Al", 0.7443, 0.1547, 0.7677], ["O", 0.1524, 0.5607, 0.5659], ["O", 0.8825, 0.6252, 0.7201], ["O", 0.7161, 0.4199, 0.8668], ["O", 0.0505, 0.1977, 0.9488], ["O", 0.8089, 0.0366, 0.8005], ["Al", 0.0155, 0.9979, 0.8632], ["O", 0.6146, 0.1756, 0.9782], ["O", 0.5639, 0.7413, 0.9565], ["O", 0.0958, 0.0127, 0.5922], ["Al", 0.6557, 0.6568, 0.9251], ["O", 0.9566, 0.3498, 0.8644], ["O", 0.7967, 0.1003, 0.7115], ["Al", 0.0089, 0.5112, 0.861], ["O", 0.1963, 0.2937, 0.5474], ["O", 0.1838, 0.7683, 0.5865], ["Al", 0.9841, 0.0269, 0.6317], ["O", 0.0941, 0.5241, 0.7233], ["O", 0.1468, 0.4759, 0.8865], ["O", 0.3766, 0.8654, 0.987], ["O", 0.2971, 0.4775, 0.7727], ["Al", 0.1455, 0.6911, 0.5331], ["O", 0.7633, 0.2125, 0.9011], ["O", 0.335, 0.9523, 0.629], ["O", 0.3202, 0.1959, 0.4887], ["O", 0.2563, 0.0324, 0.9625], ["O", 0.0628, 0.0446, 0.6799], ["Al", 0.7808, 0.6359, 0.7628], ["O", 0.4229, 0.0372, 0.8218]]}, "structure_after_r2scan": {"lattice_angstrom": [[11.229, 0.0, 0.0], [0.0, 11.229, 0.0], [0.0, 0.0, 31.535]], "sites_fractional": [["Ge", 0.0175, 0.0137, 0.4376], ["Ge", 0.2429, 0.2241, 0.4402], ["Ge", 0.0174, 0.5051, 0.4501], ["Ge", 0.2263, 0.7195, 0.4453], ["Ge", 0.5189, 0.0129, 0.4407], ["Ge", 0.7177, 0.2329, 0.4443], ["Ge", 0.5197, 0.5066, 0.4513], ["Ge", 0.7189, 0.7344, 0.4479], ["Ge", 0.3754, 0.1157, 0.3958], ["Ge", 0.3779, 0.6136, 0.404], ["Ge", 0.8654, 0.1246, 0.4007], ["Ge", 0.871, 0.6193, 0.407], ["Si", 0.1318, 0.3785, 0.4024], ["Si", 0.1284, 0.8682, 0.3993], ["Si", 0.6212, 0.3766, 0.4005], ["Si", 0.6265, 0.8718, 0.3985], ["Si", 0.2481, 0.9918, 0.3547], ["Si", 0.2504, 0.4988, 0.357], ["Si", 0.7485, 0.9967, 0.3558], ["Si", 0.7496, 0.4978, 0.3581], ["Ge", 0.0009, 0.253, 0.3581], ["Ge", 0.9949, 0.7456, 0.3579], ["Ge", 0.5001, 0.253, 0.3553], ["Ge", 0.4959, 0.7484, 0.3571], ["Ge", 0.1264, 0.1236, 0.3116], ["Ge", 0.3736, 0.3764, 0.3116], ["Ge", 0.1264, 0.6236, 0.3116], ["Ge", 0.3736, 0.8764, 0.3116], ["Ge", 0.6264, 0.1236, 0.3116], ["Ge", 0.8736, 0.3764, 0.3116], ["Ge", 0.6264, 0.6236, 0.3116], ["Ge", 0.8736, 0.8764, 0.3116], ["Ge", 0.0014, 0.9986, 0.2661], ["Ge", 0.2486, 0.2514, 0.2661], ["Ge", 0.0014, 0.4986, 0.2661], ["Ge", 0.2486, 0.7514, 0.2661], ["Ge", 0.5014, 0.9986, 0.2661], ["Ge", 0.7486, 0.2514, 0.2661], ["Ge", 0.5014, 0.4986, 0.2661], ["Ge", 0.7486, 0.7514, 0.2661], ["Ge", 0.3736, 0.1236, 0.2216], ["Ge", 0.3736, 0.6236, 0.2216], ["Ge", 0.8736, 0.1236, 0.2216], ["Ge", 0.8736, 0.6236, 0.2216], ["Si", 0.1264, 0.3764, 0.2216], ["Si", 0.1264, 0.8764, 0.2216], ["Si", 0.6264, 0.3764, 0.2216], ["Si", 0.6264, 0.8764, 0.2216], ["Si", 0.2486, 0.9986, 0.178], ["Si", 0.2486, 0.4986, 0.178], ["Si", 0.7486, 0.9986, 0.178], ["Si", 0.7486, 0.4986, 0.178], ["Ge", 0.0014, 0.2514, 0.178], ["Ge", 0.0014, 0.7514, 0.178], ["Ge", 0.5014, 0.2514, 0.178], ["Ge", 0.5014, 0.7514, 0.178], ["Ge", 0.1264, 0.1236, 0.1335], ["Ge", 0.3736, 0.3764, 0.1335], ["Ge", 0.1264, 0.6236, 0.1335], ["Ge", 0.3736, 0.8764, 0.1335], ["Ge", 0.6264, 0.1236, 0.1335], ["Ge", 0.8736, 0.3764, 0.1335], ["Ge", 0.6264, 0.6236, 0.1335], ["Ge", 0.8736, 0.8764, 0.1335], ["Ge", 0.9997, 0.0035, 0.0857], ["Ge", 0.2392, 0.2619, 0.0852], ["Ge", 0.0016, 0.4992, 0.0859], ["Ge", 0.2511, 0.7476, 0.0874], ["Ge", 0.5024, 0.0007, 0.0906], ["Ge", 0.7514, 0.2482, 0.0876], ["Ge", 0.5016, 0.5023, 0.0886], ["Ge", 0.7512, 0.7456, 0.0864], ["Ge", 0.3695, 0.1233, 0.0468], ["Ge", 0.3777, 0.621, 0.0419], ["Ge", 0.8684, 0.1265, 0.0383], ["Ge", 0.8773, 0.6177, 0.0377], ["Si", 0.1254, 0.397, 0.0345], ["Si", 0.1307, 0.8769, 0.0435], ["Si", 0.6405, 0.3928, 0.0459], ["Si", 0.6279, 0.882, 0.047], ["Si", 0.2818, 0.9729, 0.0042], ["Si", 0.2419, 0.5458, 0.9901], ["Si", 0.7683, 0.9664, 0.0009], ["Si", 0.77, 0.4771, 0.9924], ["Ge", 0.9781, 0.2731, 0.9941], ["Ge", 0.9972, 0.766, 0.9965], ["Ge", 0.5229, 0.244, 0.0158], ["Ge", 0.4916, 0.7731, 0.004], ["Al", 0.1081, 0.6509, 0.6147], ["O", 0.9502, 0.1618, 0.7531], ["O", 0.7129, 0.9761, 0.9546], ["O", 0.4099, 0.8667, 0.8859], ["O", 0.4518, 0.7242, 0.806], ["O", 0.1015, 0.7037, 0.7727], ["Al", 0.4715, 0.0039, 0.8698], ["O", 0.9579, 0.3384, 0.6849], ["O", 0.0587, 0.4049, 0.6216], ["Al", 0.9178, 0.0493, 0.7152], ["O", 0.4749, 0.9422, 0.4886], ["O", 0.2974, 0.4705, 0.9512], ["O", 0.5776, 0.0851, 0.7463], ["O", 0.2351, 0.2168, 0.8976], ["O", 0.4678, 0.1414, 0.8975], ["Er", 0.6388, 0.9322, 0.5399], ["Al", 0.0779, 0.7751, 0.821], ["Al", 0.8328, 0.6057, 0.6635], ["O", 0.1409, 0.276, 0.7792], ["O", 0.6772, 0.1236, 0.5622], ["Al", 0.4359, 0.1022, 0.7682], ["Al", 0.5451, 0.6366, 0.6823], ["O", 0.2001, 0.8193, 0.6862], ["Er", 0.2267, 0.8236, 0.9174], ["O", 0.8773, 0.8742, 0.0018], ["O", 0.6292, 0.9893, 0.8704], ["O", 0.0393, 0.4771, 0.8057], ["O", 0.4527, 0.6961, 0.6379], ["Er", 0.1211, 0.1248, 0.5273], ["Al", 0.0757, 0.1335, 0.7821], ["Al", 0.2809, 0.9434, 0.7957], ["O", 0.758, 0.8283, 0.4924], ["O", 0.8874, 0.1713, 0.6155], ["Al", 0.534, 0.455, 0.8657], ["Al", 0.9057, 0.6895, 0.9029], ["O", 0.6131, 0.63, 0.4677], ["Al", 0.2663, 0.5144, 0.898], ["Al", 0.8732, 0.3409, 0.5213], ["O", 0.2106, 0.8506, 0.8328], ["O", 0.8215, 0.3741, 0.5734], ["O", 0.5887, 0.3406, 0.6119], ["O", 0.3777, 0.2392, 0.7589], ["O", 0.7873, 0.5077, 0.7872], ["O", 0.3779, 0.9569, 0.7481], ["O", 0.9985, 0.7626, 0.9397], ["O", 0.6451, 0.8402, 0.5989], ["Al", 0.687, 0.3844, 0.8046], ["O", 0.2298, 0.358, 0.6948], ["O", 0.7505, 0.3186, 0.4882], ["O", 0.1253, 0.614, 0.4708], ["Er", 0.0259, 0.7458, 0.7087], ["O", 0.483, 0.4914, 0.6932], ["O", 0.9718, 0.6645, 0.6438], ["O", 0.2582, 0.7639, 0.4996], ["O", 0.6197, 0.5795, 0.5822], ["Er", 0.9206, 0.3733, 0.751], ["Er", 0.4493, 0.5536, 0.7627], ["O", 0.7588, 0.7588, 0.9045], ["O", 0.6655, 0.2147, 0.8188], ["Er", 0.542, 0.825, 0.7532], ["O", 0.6958, 0.6852, 0.6585], ["Al", 0.3145, 0.7135, 0.6704], ["Er", 0.3765, 0.3137, 0.5397], ["O", 0.8563, 0.3727, 0.9709], ["O", 0.2969, 0.6634, 0.8857], ["O", 0.6133, 0.6449, 0.7366], ["Al", 0.6946, 0.4535, 0.5982], ["Al", 0.7377, 0.107, 0.8515], ["O", 0.3451, 0.1591, 0.6708], ["O", 0.9963, 0.9692, 0.49], ["Al", 0.0954, 0.4235, 0.6776], ["O", 0.9843, 0.7443, 0.5243], ["Al", 0.1475, 0.1125, 0.9267], ["Al", 0.2604, 0.3325, 0.7492], ["O", 0.6944, 0.5393, 0.9555], ["O", 0.9332, 0.1962, 0.5293], ["O", 0.5663, 0.0955, 0.6454], ["Al", 0.8461, 0.8986, 0.7859], ["Al", 0.544, 0.7131, 0.5914], ["Al", 0.8112, 0.375, 0.8921], ["O", 0.1879, 0.6704, 0.973], ["O", 0.4161, 0.7126, 0.7147], ["O", 0.4386, 0.1665, 0.5834], ["O", 0.5177, 0.3499, 0.9117], ["O", 0.1132, 0.1345, 0.4542], ["Al", 0.9058, 0.3401, 0.6292], ["Al", 0.1288, 0.5497, 0.769], ["Al", 0.718, 0.8432, 0.6482], ["Al", 0.1998, 0.9263, 0.5896], ["O", 0.835, 0.9667, 0.5529], ["O", 0.6232, 0.1146, 0.4642], ["Al", 0.4282, 0.7216, 0.8612], ["Er", 0.2296, 0.0089, 0.6955], ["O", 0.7424, 0.3092, 0.7562], ["Al", 0.9019, 0.8682, 0.517], ["Al", 0.8345, 0.122, 0.5635], ["O", 0.8778, 0.5356, 0.8998], ["Al", 0.3799, 0.2772, 0.8956], ["O", 0.8514, 0.9266, 0.6472], ["O", 0.6265, 0.8937, 0.6918], ["O", 0.5371, 0.6128, 0.8825], ["O", 0.9689, 0.8886, 0.8223], ["O", 0.7411, 0.7846, 0.7833], ["Al", 0.5988, 0.2167, 0.9203], ["Er", 0.1199, 0.3104, 0.8485], ["Al", 0.5898, 0.1911, 0.5999], ["O", 0.7984, 0.4651, 0.6426], ["Al", 0.6324, 0.0486, 0.6937], ["O", 0.9264, 0.9035, 0.7377], ["Al", 0.3647, 0.8707, 0.5207], ["O", 0.4534, 0.4358, 0.4938], ["Er", 0.396, 0.3567, 0.6562], ["O", 0.0044, 0.6801, 0.8579], ["O", 0.971, 0.4384, 0.4963], ["O", 0.8477, 0.0097, 0.8806], ["Al", 0.1668, 0.419, 0.5815], ["O", 0.0471, 0.1284, 0.8367], ["O", 0.1014, 0.9786, 0.9005], ["O", 0.355, 0.4136, 0.8668], ["O", 0.261, 0.9738, 0.5409], ["O", 0.4715, 0.8006, 0.5516], ["O", 0.1706, 0.0212, 0.7659], ["O", 0.2103, 0.6028, 0.6533], ["O", 0.5371, 0.4438, 0.8081], ["O", 0.3173, 0.4071, 0.5978], ["Al", 0.406, 0.0812, 0.6292], ["Al", 0.737, 0.9195, 0.9046], ["Al", 0.7185, 0.1556, 0.7658], ["O", 0.1304, 0.5663, 0.5655], ["O", 0.8587, 0.6409, 0.7175], ["O", 0.6919, 0.4267, 0.8621], ["O", 0.0364, 0.1989, 0.95], ["O", 0.7797, 0.036, 0.7992], ["Al", 0.993, 0.0008, 0.8614], ["O", 0.5961, 0.1818, 0.974], ["O", 0.5539, 0.7448, 0.9551], ["O", 0.0731, 0.0195, 0.5907], ["Al", 0.6396, 0.6554, 0.9233], ["O", 0.9357, 0.3507, 0.8603], ["O", 0.7701, 0.1002, 0.7105], ["Al", 0.9889, 0.5131, 0.8582], ["O", 0.176, 0.2996, 0.5467], ["O", 0.1611, 0.7757, 0.5843], ["Al", 0.961, 0.0312, 0.6304], ["O", 0.0619, 0.5203, 0.7205], ["O", 0.1233, 0.4752, 0.8853], ["O", 0.3676, 0.8669, 0.9858], ["O", 0.2704, 0.4828, 0.7692], ["Al", 0.1266, 0.6948, 0.5313], ["O", 0.742, 0.2209, 0.8987], ["O", 0.3088, 0.9606, 0.6281], ["O", 0.3065, 0.2023, 0.4899], ["O", 0.238, 0.0279, 0.96], ["O", 0.0395, 0.0488, 0.6789], ["Al", 0.7567, 0.6394, 0.76], ["O", 0.3991, 0.0361, 0.8204]]}, "definitions": "The barrier for holes is the channel's valence edge less the insulator's, and that for electrons is the insulator's conduction edge less the channel's. By our own rule, the glass's valence edge passes over one filled level for every 20 anions, which in oxides usually puts it 0.2 to 0.7 eV under the highest, and with nitrogen can put it further. Its conduction edge passes over up to as many empty levels that are spread over fewer than ten atoms.", "run_times": ["r²SCAN and HSE06 on the channel's crystal in our DFT code (8 atoms): 227 s on 16 vCPUs (AMD EPYC).", "melt, quench and vibrations of the glass with PET-MAD, 6 runs (115 atoms): 2,138 to 3,420 s each on 4 vCPUs (AMD EPYC).", "r²SCAN relaxation of the glass in our DFT code, 6 runs (115 atoms): 118 to 234 s each on 16 vCPUs (AMD EPYC, Intel Xeon).", "levels of the glass in our DFT code, once with HSE06 and twice with dielectric-dependent PBE0, 6 runs (115 atoms): 159 to 412 s each on 16 vCPUs (AMD EPYC, Intel Xeon).", "melt and quench of the insulator on the channel with PET-MAD, 10 runs (244 atoms): 983 to 1,603 s each on 16 vCPUs (AMD EPYC, Intel Xeon).", "r²SCAN relaxation of the stack in our DFT code, 10 runs (244 atoms): 220 to 540 s each on 16 vCPUs (AMD EPYC, Intel Xeon)."]}